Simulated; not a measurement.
{"what": "The least recoil energy that knocks HfF off a surface, as in sputtering and in the ion step of plasma atomic layer etching", "surface": "bare amorphous HfO₂, then modified (O replaced by 2 F: 1 in the cell, or 0.8 per nm²)", "kick": "It's given to the group HfF, led by its Hf, with ligands that it shared with its neighbours, along the outward normal. All its atoms get the same velocity, whereas a real collision usually hits one. Of a recoil of the Hf alone, only 90% would be the motion of the group as a whole, so its threshold could be quite different.", "series": "Other records change the material, its ending, the modifier, its coverage, the kicked atoms or the angle.", "method": "Born–Oppenheimer molecular dynamics in plane-wave PAW DFT, with r²SCAN in VASP, a cutoff of 400 eV and no dipole correction. It has Γ alone, Gaussian smearing of 0.08 eV, whose free energy it follows, and the PAW files F, H, Hf_pv and O.", "search": "The kicked atoms are given one common velocity, and the rest start still, at 0 K. Velocity Verlet moves them on VASP's forces, with no thermostat and a time step that keeps each move under about 0.1 Å. As bonds stretch, the electrons are solved again from spin-polarised starts, and a lower state is taken. A trial near the threshold then goes back to about where that state became the lower. The energy that it still gains is added to the outward motion of the kicked atoms and their ligands. A trial ends once the leading atom has turned back, or has come clear, with whatever it carries, by 2.5 Å more than the covalent radii's sum and at least 4 Å, or by 0.8 Å less once it's over the whole slab and pulled by under 0.2 eV/Å. One that does neither in 1.6 ps or 700 steps, or that nears the slab's next image, counts as not leaving. One that is clear counts as leaving if it has energy to spare. That is its kinetic energy along the normal, less the binding that remains and the numerical drift of the total energy, of which a hot molecule, or one with atoms that weren't kicked, is charged only its rise's share. The binding comes from the slab and the fragment calculated apart, each neutral and as it stands. Kicks are tried until one that takes it off and one that doesn't lie within 6%. That assumes that a stronger kick never does less, which can fail where the atom runs into others or can take them with it. Where that seemed likely, a weaker kick was tried too.", "limits": "This is one site and one direction, and counts only the first flight. What leaves is taken to be neutral, and the electrons stay in their lowest state that was found. Their total spin is free to change, which a real flight may be too quick for, and would then cost more. There are no vibrations, which would spread the threshold, and no spin–orbit coupling, which would lower it for a heavy open-shell atom. It isn't the ion energy at which sputtering begins, since an ion passes on only part of its energy, and that has to be turned outwards.", "check_against_measurements": "Three thresholds in r²SCAN were checked against electron-beam damage. A threshold's largest part is the energy to free an atom, which was checked by 24 elements' cohesive energies, without zero-point or spin–orbit terms. In r²SCAN those are a mean of 0.36 eV (6%) off, and the differences between elements 0.51 eV (25%), of which 94% have the right sign. The three thresholds meet the marks that were set beforehand, and those differences miss theirs, of 20%. Neither check has a surface of this sort, so it's unchecked.", "slab": "Hf₂₈F₂H₆O₅₈, over 119 Å². The slab was cut from a glass that the learned potential PET-MAD-S 1.6 quenched from the melt, and that r²SCAN+rVV10 relaxed to zero stress. Its lower part is held, and carries three split water molecules. That potential placed the water, and annealed the slab, and r²SCAN+rVV10 then chose among several forms. Of the surface before its modification: This is one patch of 1.2 nm² of one glass, whose sites differ from each other and from other patches'. The modified layer is the lowest, in r²SCAN+rVV10 in our DFT code, of those that learned potentials proposed after 5,332 trial structures. A plasma leaves a layer that is less ordered, and often thicker. Its lattice is r²SCAN+rVV10's, from our DFT code. Its free atoms were relaxed in r²SCAN in VASP, to a largest force of 0.03 eV/Å.", "threshold_in_r²SCAN": {"eV": 19.9, "between_eV": [19.42, 20.49], "found": "where the spare energy vanishes, by interpolation", "the_Hf_leaves_just_above_it_as": "HfFO₂"}, "the_kicked_atoms": {"about": "In r²SCAN, before the kick. Bonds are judged by distance, up to 1.25 times the covalent radii's sum, but none is counted between a compound's cations, and only one for an H on a non-metal. Bader's charges scatter by about 0.1 e between like atoms.", "kicked_mass_Da": 197.5, "depth_of_the_Hf_under_the_highest_atom_Å": 1.08, "bonds_to_the_rest_Å": {"Hf–O": [1.97, 1.99, 2.03, 2.08, 2.5], "F–Hf": [2.18]}, "bonds_within_the_group_Å": {"Hf–F": [2.14]}, "in_the_way": "Going straight, a kicked Hf would pass 1.75 Å from O 79. They're 1.99 Å apart at rest, and their covalent radii sum to 2.41. That atom is carried off too.", "Bader_charges_e": {"the_kicked_Hf": 2.6, "the_whole_group": 1.84, "mean_of_the_atoms_that_hold_it": {"Hf": 2.68, "O": -1.27}}, "the_slab's_gap_on_these_k_points_eV": 4.4}, "frozen_removal_energy": {"about": "The energy to take the kicked atoms far away with every atom frozen, theirs and the slab's, as single points on the r²SCAN structure. The slab and the free atoms are each neutral, and each the lowest that a few starting spins led to. The other methods start from r²SCAN's electronic states, and only rVV10 has long-range dispersion. Nothing relaxes, so it's more than a desorption energy.", "eV": {"r²SCAN": 20.66, "r²SCAN+rVV10": 20.99, "PBEsol": 20.67, "RPBE": 18.31, "HSE06": 20.43}, "the_methods": "agree that it costs energy", "spread_eV": 2.68, "spread_%_of_r²SCAN's": 13.0, "moments_in_r²SCAN_μB": {"free HfF": 1, "the slab that is left": 3.0}}, "trials_in_r²SCAN": [{"kick_eV": 19.42, "outcome": "HfFO₂ comes clear, but would fall back", "after_fs": 326, "steps_calculated": 129, "highest_rise_of_the_group's_centre_Å": 5.78, "kinetic_energy_along_the_normal_eV": 0.54, "binding_that_remains_eV": 0.86, "spare_eV": -0.59, "gained_by_changes_of_spin_state_eV": 0.02, "drift_of_the_total_energy_%_of_the_kick": 2.9}, {"kick_eV": 20.49, "outcome": "HfFO₂ leaves", "after_fs": 264, "steps_calculated": 116, "highest_rise_of_the_group's_centre_Å": 5.83, "kinetic_energy_along_the_normal_eV": 1.7, "binding_that_remains_eV": 0.75, "spare_eV": 0.68, "gained_by_changes_of_spin_state_eV": 0.02, "drift_of_the_total_energy_%_of_the_kick": 2.3}, {"kick_eV": 20.7, "outcome": "HfFO₂ leaves", "after_fs": 258, "steps_calculated": 115, "highest_rise_of_the_group's_centre_Å": 5.86, "kinetic_energy_along_the_normal_eV": 1.93, "binding_that_remains_eV": 0.81, "spare_eV": 0.84, "gained_by_changes_of_spin_state_eV": 0.03, "drift_of_the_total_energy_%_of_the_kick": 2.4}, {"kick_eV": 29.22, "outcome": "HfFO₂ leaves", "after_fs": 145, "steps_calculated": 85, "highest_rise_of_the_group's_centre_Å": 5.53, "kinetic_energy_along_the_normal_eV": 11.4, "binding_that_remains_eV": 0.74, "spare_eV": 10.38, "gained_by_changes_of_spin_state_eV": 0.03, "drift_of_the_total_energy_%_of_the_kick": 1.3}], "the_slowest_flight_that_left": {"about": "In r²SCAN, after the kick of 20.49 eV. The rise, the kinetic energy and the pull are along the normal, for the centre of mass of the kicked atoms with any ligands that hung on them, less any that have broken away. Their moment is that within the PAW spheres, which hold only part of it.", "columns": ["fs", "rise_Å", "kinetic_energy_eV", "the_cell's_potential_energy_eV", "pull_back_eV_per_Å", "moment_μB"], "rows": [[13.28, 0.58, 17.98, 2.07, 5.97, 0.0], [24.21, 1.02, 15.59, 3.62, 5.04, 0.0], [37.84, 1.53, 13.19, 6.04, 4.47, 0.0], [51.91, 2.02, 11.2, 7.03, 3.59, 0.0], [67.86, 2.52, 9.49, 9.19, 4.29, 0.0], [85.69, 3.02, 6.59, 10.85, 6.56, 0.0], [108.02, 3.52, 3.75, 11.06, 3.31, 0.0], [136.25, 4.03, 3.31, 13.33, -0.13, 0.0], [163.72, 4.53, 3.25, 13.56, 0.65, 0.0], [194.13, 5.04, 2.32, 15.14, 4.55, 0.0], [233.54, 5.52, 1.23, 14.74, 2.29, 0.0]], "hardest_pull_eV_per_Å": 6.56, "at_a_rise_of_Å": 3.02, "as_HfFO₂_comes_clear": {"angle_from_the_normal_deg": 36, "kinetic_energy_of_its_sideways_motion_eV": 0.87, "kinetic_energy_of_its_rotation_and_vibration_eV": 0.71, "kinetic_energy_of_the_slab_eV": 2.06, "largest_move_of_an_atom_of_the_slab_Å": 0.76}}, "tests_of_the_method": {"The frozen removal energy in r²SCAN on a shifted 2×2 mesh": {"eV": 20.65, "difference_eV": -0.01, "difference_%": 0.0}}, "structure": {"about": "In Å, with atoms counted from 0.", "cell": [[11.045, 0.0, 0.0], [-0.301, 10.819, 0.0], [0.0, 0.0, 25.2]], "symbols": ["O", "O", "O", "Hf", "Hf", "O", "O", "O", "Hf", "O", "Hf", "Hf", "O", "O", "O", "O", "O", "Hf", "O", "Hf", "Hf", "O", "O", "O", "O", "O", "O", "Hf", "O", "O", "Hf", "O", "Hf", "Hf", "O", "Hf", "O", "O", "O", "Hf", "O", "H", "H", "O", "H", "H", "O", "H", "H", "O", "Hf", "O", "O", "O", "O", "O", "Hf", "Hf", "O", "O", "Hf", "O", "O", "Hf", "O", "O", "O", "O", "Hf", "O", "Hf", "O", "Hf", "O", "O", "O", "O", "Hf", "Hf", "O", "Hf", "Hf", "O", "O", "O", "O", "Hf", "O", "O", "O", "Hf", "O", "F", "F"], "positions": [[4.261, 1.958, 4.916], [9.528, 8.735, 4.066], [10.165, 4.413, 4.75], [1.026, 4.792, 4.981], [-0.088, 9.996, 4.558], [4.146, 7.474, 2.655], [6.901, 8.256, 4.61], [1.971, 3.436, 3.627], [3.057, 7.979, 4.209], [5.046, 4.194, 6.951], [2.333, 1.742, 4.914], [5.618, 2.347, 6.356], [9.872, 0.572, 5.287], [7.57, 2.533, 5.751], [1.544, 9.102, 3.87], [0.983, 5.385, 6.872], [2.018, 6.307, 4.3], [8.725, 8.243, 5.782], [9.403, 6.454, 6.39], [8.717, 4.309, 6.109], [5.617, 9.168, 6.042], [10.53, 9.066, 6.431], [4.279, 2.08, 8.061], [5.564, 0.263, 6.567], [1.72, 0.124, 5.932], [3.958, 7.954, 6.117], [6.887, 7.56, 6.973], [8.797, 1.012, 6.78], [7.66, 9.826, 6.836], [9.74, 2.813, 7.216], [-0.152, 6.857, 7.828], [7.726, 4.499, 7.956], [0.732, 10.249, 7.7], [0.517, 3.438, 7.92], [1.548, 3.061, 6.13], [6.206, 5.764, 7.69], [1.466, 8.172, 7.661], [6.846, 1.814, 8.203], [5.192, 9.052, 8.168], [3.387, 7.977, 8.179], [6.962, 5.309, 5.578], [6.879, 6.044, 4.958], [6.892, 8.544, 3.691], [1.034, 0.885, 3.479], [0.503, 1.544, 3.021], [2.618, 3.776, 3.006], [4.565, 9.685, 4.312], [4.377, 10.627, 4.22], [3.936, 6.808, 2.0], [4.176, 6.141, 8.31], [4.02, 3.956, 8.749], [9.419, 8.09, 8.834], [9.934, 0.194, 8.286], [10.332, 5.052, 8.616], [5.774, 4.427, 9.621], [2.798, 10.189, 8.557], [5.146, 0.289, 8.637], [7.392, 8.712, 8.741], [0.976, 1.489, 8.365], [3.836, 2.831, 10.58], [7.474, 3.132, 9.612], [-0.055, 3.127, 10.183], [0.47, 6.848, 9.941], [5.079, 4.268, 11.736], [6.789, 6.885, 9.403], [0.47, 9.939, 9.714], [4.462, 0.189, 10.523], [6.684, 10.437, 9.565], [10.747, 1.05, 10.013], [8.407, 4.717, 10.685], [10.398, 5.157, 10.602], [8.744, 1.657, 10.392], [2.272, 10.096, 10.747], [2.051, 4.053, 9.128], [6.317, 2.557, 11.191], [7.924, 8.66, 10.939], [3.063, 8.131, 10.246], [10.289, 8.552, 10.793], [7.591, 6.542, 11.191], [4.512, 2.951, 13.097], [7.672, 10.757, 11.248], [5.001, 1.271, 12.15], [1.556, 1.244, 11.092], [9.693, 10.443, 11.4], [6.625, 0.249, 12.611], [0.964, 4.939, 11.804], [1.941, 3.278, 10.995], [9.585, 6.788, 11.653], [3.426, 5.239, 11.153], [1.042, 8.654, 11.789], [2.106, 6.791, 11.463], [6.256, 5.769, 12.322], [2.764, 7.024, 13.227], [3.379, -0.034, 12.654]], "held_atoms": [0, 1, 2, 3, 4, 5, 6, 7, 8, 9, 10, 11, 12, 13, 14, 15, 16, 17, 18, 19, 20, 21, 22, 23, 24, 25, 26, 27, 28, 29, 30, 31, 32, 33, 34, 35, 36, 37, 38, 39, 40, 41, 42, 43, 44, 45, 46, 47, 48], "kicked_atoms": [81, 93], "direction_of_the_kick": [0, 0, 1], "moves_of_over_0.2_Å_by_the_end_of_the_trial_at_20.49_eV": {"O 52": [0.29, 0.12, -0.15], "O 54": [-0.02, -0.33, 0.25], "Hf 57": [-0.05, -0.21, 0.14], "O 58": [0.17, 0.12, 0.05], "O 59": [0.0, -0.22, 0.12], "Hf 63": [0.18, -0.73, 0.12], "O 64": [0.04, -0.26, 0.07], "O 66": [0.05, -0.46, -0.04], "O 69": [-0.11, -0.08, 0.17], "O 71": [0.09, 0.08, -0.21], "O 73": [0.07, -0.23, 0.05], "O 74": [0.31, -0.44, 0.21], "O 75": [-0.46, -0.18, 0.09], "O 76": [-0.16, -0.22, -0.08], "Hf 78": [-0.3, -0.17, 0.16], "O 79": [1.89, -0.17, 3.49], "Hf 80": [-0.26, 0.41, -0.23], "Hf 81": [1.42, 0.34, 5.73], "O 83": [-0.3, -0.04, -0.25], "O 84": [0.62, -0.22, 5.51], "O 87": [-0.2, 0.01, -0.02], "O 88": [-0.05, -0.27, 0.12], "Hf 90": [0.07, -0.25, 0.12], "O 91": [-0.28, -0.49, 0.02], "F 93": [3.64, 2.81, 6.74]}}, "run_times": ["r²SCAN relaxation in VASP (94 atoms): 782 s on 16 vCPUs (Intel Xeon).", "single point in VASP (r²SCAN), 8 runs (90 to 94 atoms): 127 to 2,414 s each on 16 vCPUs (AMD EPYC, Intel Xeon).", "single points of a free atom or molecule in VASP, in several spin states (r²SCAN), 5 runs (2 to 4 atoms): 153 to 277 s each on 16 vCPUs (AMD EPYC, Intel Xeon).", "a leg of a r²SCAN trajectory in VASP, 18 runs (94 atoms): 976 to 5,640 s each on 16 vCPUs (AMD EPYC, Intel Xeon).", "single points in VASP (r²SCAN, r²SCAN+rVV10, PBEsol, RPBE), 2 runs (92 to 94 atoms): 938 to 1,630 s each on 16 vCPUs (AMD EPYC).", "single points of a free atom or molecule in VASP, in several spin states (r²SCAN, r²SCAN+rVV10, PBEsol, RPBE) (2 atoms): 200 s on 16 vCPUs (AMD EPYC).", "r²SCAN single point in VASP, with Bader's charges by critic2 (94 atoms): 159 s on 16 vCPUs (Intel Xeon).", "single points in VASP (r²SCAN, HSE06), 2 runs (92 to 94 atoms): 714 to 3,960 s each on 16 vCPUs (AMD EPYC).", "single points of a free atom or molecule in VASP, in several spin states (r²SCAN, HSE06) (2 atoms): 222 s on 16 vCPUs (AMD EPYC)."]}